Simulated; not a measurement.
{"material": "amorphous Si₅₈Y₃₁Al₁₁ oxide", "family": "silicate, aluminate and oxynitride glasses", "design": {"Al": 11, "Mg": 0, "Sr": 0, "La": 0, "Y": 31, "Sc": 0, "Ta": 0, "Ti": 0, "nitrogen": 0}, "nominal_atomic_percent": {"Si": 20.79, "Y": 11.11, "Al": 3.94, "O": 64.16}, "method": "A learned potential (a NEP fitted to r²SCAN) cooled 16 melts of about 399 atoms from 3842 K at 7 K/ps in LAMMPS. Anions were kept from pairing in the melts, and any percentage of N in the name is of the anions. The densities and neighbours are the potential's, at 300 K, over the 16 that stayed amorphous. The mean coordination counts the anions around a cation, which lie within 2.4 Å of Al, 2.1 Å of Si and 3 Å of Y. The neighbours are counted in the same way. The rest are means over small cells, which the potential quenched faster. r²SCAN in the DFT code relaxed the atoms without spin, in a cell whose volume the potential had set, and HSE06 was run on the result. A gap lies between a cell's highest filled and lowest empty levels at Γ, so tail and defect states count. The formation energy is from the elements' crystals and O₂ and N₂ molecules, with no correction. The quench is many orders of magnitude faster than any real melt's, and the glass has no hydrogen or pores, so a deposited film may be denser or lighter. This composition may crystallise or unmix when it is really melted.", "check_against_measurements": {"summary": "This method's density was compared with 56 measurements on bulk silicate, aluminate and oxynitride glasses, of which 23 were new after the potential's last refit. It was 4% low on average and 11% low at worst, in the only glass with Ta, and a change between two glasses was off by 3.7% (root mean square). Only one glass had Ti, and every one with nitrogen also had Mg, Sr, Sc, Y or La. The number density is the same quantity over the known mean mass, so it has the same errors. No deposited film was compared, and nor was any gap, formation energy or coordination number.", "properties": {"density": {"bar": "met", "least_change_taken_as_resolved": "8%"}, "number density": {"bar": "met", "least_change_taken_as_resolved": "8%"}}}, "density_g_per_cm3": {"mean": 3.233, "standard_error": 0.012}, "atoms_per_nm3": {"mean": 72.0, "standard_error": 0.268}, "mean_coordination": {"mean": 4.8, "standard_error": 0.009}, "formation_energy_ev_per_atom": {"mean": -3.21, "standard_error": 0.006}, "r2scan_gap_ev": {"mean": 4.593, "standard_error": 0.076}, "hse06_gap_ev": {"mean": 5.688, "standard_error": 0.081}, "each_glass_density_g_per_cm3": [3.219, 3.269, 3.222, 3.182, 3.28, 3.238, 3.203, 3.238, 3.349, 3.27, 3.279, 3.196, 3.214, 3.223, 3.148, 3.198], "neighbours": {"Al": {"O": {"number": 4.163, "distance_angstrom": 1.783}}, "Si": {"O": {"number": 4.002, "distance_angstrom": 1.631}}, "Y": {"O": {"number": 6.52, "distance_angstrom": 2.372}}}, "small_cells": {"asked": 6, "relaxed": 6, "with_hse06": 6, "whose_relaxation_ended_early": 0, "with_crystalline_order": 0}, "run_times": ["a learned potential's quench at 7 K/ps in LAMMPS, 4 melts to a run, 4 runs (399 atoms): 3,624 to 4,069 s each on 4 vCPUs (AMD EPYC).", "a learned potential's quench of 6 small cells in LAMMPS (81 atoms): 342 s on 4 vCPUs (AMD EPYC).", "r²SCAN relaxation, 6 runs (78 to 81 atoms): 40 to 54 s each on 16 vCPUs (Intel Xeon).", "r²SCAN single point, 6 runs (78 to 81 atoms): 8 to 14 s each on 16 vCPUs (Intel Xeon).", "HSE06 single point, 6 runs (78 to 81 atoms): 18 to 33 s each on 16 vCPUs (Intel Xeon)."]}